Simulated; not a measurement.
{"fragment": "Ru(C2H5)Cp(CO)2", "formula": "RuC9H10O2", "covered_by": "(Cp)*, 2 in the cell, or 1.3 a nm²", "abbreviations": {"Cp": "cyclopentadienyl, C5H5"}, "face": "Ru(0001)", "about": "Part of a network of reactions for the thermal atomic layer deposition of Ru on itself. The slab was cut from the crystal at rev-vdW-DF2's lattice (a = 2.711, c = 4.276 Å), and is 6.4 Å thick, with its lowest 50% of atoms held. In rev-vdW-DF2's tests of this slab with Cl, CO and an adatom, a finer k-mesh than the energies' moved an energy of adsorption by up to 0.01 eV (0.5%), a wider cell (where the site was the same) by 0.01 eV (0.6%), and more held layers by 0.07 eV (3.3%), where the percentages are of those energies' mean size.", "method": "Plane-wave PAW DFT in our DFT code. rev-vdW-DF2 made the structures and vibrations, from starts that learned potentials proposed, and r²SCAN+rVV10, optB88-vdW and RPBE are single points on those structures. optB88-vdW is close kin to rev-vdW-DF2, so their agreement shows little. RPBE has no dispersion, so it binds large fragments too weakly, to the slab and to each other. A star marks what is adsorbed. Energies are electronic, with no zero-point energy unless they say so. PET-MAD ran with D3 dispersion. The slab is Ru100, with its lowest 50 atoms held, in a cell of 1.59 nm² by 27.5 Å, with a dipole correction. Its k-mesh is 2×2 shifted for structures and 3×3 shifted for energies, which are extrapolated from a Gaussian smearing of 0.2 eV. Each energy had a search for lower electronic states. rev-vdW-DF2's also tested for a magnet, and the other methods have spin only where it found one. In a bond or a structure the slab's atoms are marked (s) and the layer's (l), and z is from the slab's highest atom under the layer alone. Atoms count as bonded within 1.22 times the sum of their covalent radii plus 0.1 Å, and hollows of different stacking aren't told apart. Wavenumbers are with the slab held still, so by the reduced mass the stretch of a bond to one of its atoms is too low, by up to about half where that atom is much the lighter. The layer is held still too, so the stretch of a heavy atom's bond to one of its light atoms can be several times too low. The layer's copies are spectators, and whatever the equation names is added to them. Every structure has that same count, which stay whole on the slab but are arranged anew, and its energy is taken against the layer alone, as its own search arranged it, which needn't be the lowest way. What is added can squeeze the spectators into the rest of a small cell, which can cost more than on a wide face at this coverage. Only a metal atom that is added, bare or in a complex, may bond to spectators, and not if one of its ligands is their like. Any other bond to one counts as another species, and so as another step. Whether such a layer would form, or last at a process's temperature, isn't tested here.", "the_layer_alone_in_rev-vdW-DF2": {"copies_by_their_bonds": {"C to 1 Ru (×5)": 2}}, "known_errors": ["Against 9 binding energies of H, O and small molecules on Ru, Rh and Ir, derived from measurements, the mean absolute error was 0.33 eV (29% of the mean size) in rev-vdW-DF2, 0.49 (43%) in r²SCAN+rVV10, 0.33 (29%) in optB88-vdW and 0.29 (25%) in RPBE. In rev-vdW-DF2, all of them were too strong. RPBE's error is mostly that of NH₃ and two alkanes, which it binds too weakly or not at all. In rev-vdW-DF2, 7 differences between them of over 0.2 eV (0.61 on average) were 25% off, and 100% had the right sign. So rev-vdW-DF2 missed our pass mark (0.2 eV and 25%, with differences under 50% off and 85% right in sign). Trends between faces are barely tested. No measured case had a halogen, a precursor or a large ligand, or was on Mo or a compound.", "In all 26 whole reactions that were checked against tabulated enthalpies (of metal halides, carbonyls and RuO₄), all four methods put the way from the gaseous precursor to the film too far uphill, by a mean 1.6 to 1.9 eV a molecule (47% to 57% of the mean size). Their spread doesn't show this error, and how it's shared among the steps is unknown.", "That check is of clean faces. Among spectators only two values were checked, water's binding among O on Ru and CO's barrier to burning among O on Rh (with 0.44 of a layer, against the measured 0.5), and the mean absolute error was 0.18 eV (20% of the mean size) in rev-vdW-DF2, 0.33 (37%) in r²SCAN+rVV10, 0.18 (21%) in optB88-vdW and 0.27 (30%) in RPBE. These are too few for a pass.", "A lower arrangement may exist. A fragment that is no step's reactant has seldom had such a start.", "Of 161 random states and tops on covered faces, a search twice as long from another seed found one lower by over 0.1 eV for 29 (18%), by 1.12 eV at most, and only a higher one for 25. It found one for 1 of the 2 that had none.", "In 14 random cases with no spin in the narrower cells, VASP's r²SCAN+rVV10 gave the saddles' heights over their two ends within 0.008 eV of this program's on average (1.0% of their mean size), and 0.04 eV at worst."], "search": "The learned potential PET-MAD relaxed 56 starts, and then 32 changes to the lowest. The starts brought the free molecule down onto the layer or into a hole in it, or took its poses from the clean face, so a lower form may lie behind a barrier. Another learned potential relaxed the lowest again. DFT relaxed 5 of the proposed structures.", "reaction": "Ru(C2H5)Cp(CO)2(g) → Ru(C2H5)Cp(CO)2*", "its_energy_eV": {"covered": {"rev-vdW-DF2": -2.74, "r²SCAN+rVV10": -3.23, "optB88-vdW": -2.7, "signs": "agree"}, "clean": {"rev-vdW-DF2": -2.81, "r²SCAN+rVV10": -3.31, "optB88-vdW": -2.64, "RPBE": -0.34}}, "rise_from_the_clean_face_eV": {"rev-vdW-DF2": 0.07, "r²SCAN+rVV10": 0.08, "optB88-vdW": -0.06, "signs": "differ"}, "entrance": "PET-MAD pressed the molecule through the layer onto the slab and lifted it off in several ways, and DFT relaxed only the highest point of the lowest one or two, with the height of its centre held and springs that keep its bonds from stretching far, which can raise it. A point whose layer then moved by over 0.8 Å is passed over, so the easiest way in may be lower. It lay 3.2 Å from the slab, and at -0.36 eV against the free molecule in rev-vdW-DF2. So no clear barrier over the gas was seen, but the potential may hide one further in. The layer moved by up to 0.4 Å in that relaxation, so a point further in may lie higher.", "in_rev-vdW-DF2": {"bonded": "Ru to 3 Ru; C to 2 Ru; O to 1 Ru (×2); C to 1 Ru", "bonded_on_the_clean_face": "Ru to 3 Ru; C to 3 Ru (×2); O to 1 Ru (×2)", "bonds_to_the_slab_Å": {"Ru1–Ru(s)": [2.77, 2.89, 3.04], "C19–Ru(s)": [1.99, 2.38], "O20–Ru(s)": [2.23], "C21–Ru(s)": [1.94], "O22–Ru(s)": [2.36]}, "own_bonds_Å": {"Ru1–C2": 2.21, "C2–C5": 1.52, "Ru1–C9": 2.25, "Ru1–C11": 2.29, "C9–C11": 1.43, "Ru1–C13": 2.31, "C11–C13": 1.43, "Ru1–C15": 2.29, "C13–C15": 1.43, "Ru1–C17": 2.25, "C9–C17": 1.43, "C15–C17": 1.43, "Ru1–C19": 2.04, "C19–O20": 1.25, "Ru1–C21": 2.08, "C21–O22": 1.24}, "bader_charge_e": -0.86, "bader_charges_e": {"Ru1": 0.67, "C2": -0.13, "C5": 0.03, "C9": -0.08, "C11": -0.1, "C13": -0.1, "C15": -0.1, "C17": -0.1, "C19": 0.45, "O20": -1.11, "C21": 0.51, "O22": -1.12}, "work_function_eV": {"the_layer_alone": 4.33, "with_it": 3.85}, "wavenumbers_cm-1": "41 56 61 66 85 103 126 139 147 168 207 247 263 277 300 303 321 340 345 362 373 391 441 525 562 574 614 680 792 802 816 823 833 888 902 927 945 989 993 1010 1033 1049 1106 1149 1215 1239 1334 1346 1352 1402 1405 1407 1419 1430 1441 1467 2867 2903 2959 2968 2992 3049 3106 3140 3148 3159", "to_the_nearest_spectators_Å": ["O22–H(l) 2.66", "O22–H(l) 2.75"], "structure_Å": "Ru1 0.00 0.00 2.41; C2 1.03 -1.79 3.19; H3 0.30 -2.27 3.86; H4 1.19 -2.47 2.34; C5 2.36 -1.54 3.89; H6 3.12 -1.15 3.19; H7 2.75 -2.49 4.30; H8 2.29 -0.83 4.72; C9 -0.38 0.26 4.62; H10 -0.07 -0.49 5.33; C11 -1.64 0.34 3.96; H12 -2.46 -0.37 4.08; C13 -1.63 1.48 3.11; H14 -2.46 1.82 2.48; C15 -0.35 2.11 3.22; H16 -0.04 3.01 2.69; C17 0.43 1.35 4.15; H18 1.45 1.56 4.45; C19 1.81 0.54 1.63; O20 2.70 1.29 2.09; C21 -1.17 -1.55 1.65; O22 -1.77 -2.52 2.12; Ru(s) -1.20 -0.55 -0.02; Ru(s) 1.53 -0.60 0.03; Ru(s) 0.15 1.76 -0.06; Ru(s) 2.92 1.77 -0.07; Ru(s) -2.51 -2.94 -0.08; H(l) -4.26 -3.37 2.53; H(l) -2.62 -5.11 2.47"}, "run_times": ["a search for a fragment's layers with the learned potential PET-MAD (180 atoms): 3,117 s on 16 vCPUs (AMD EPYC).", "anneals by molecular dynamics, and relaxations with a learned potential, and not DFT (120 atoms): 111 s on one shared H100.", "relaxations with a learned potential, and not DFT, 2 runs (120 to 142 atoms): 2 s each on one shared H100.", "rev-vdW-DF2 relaxation of a slab in our DFT code, 9 runs (120 to 142 atoms): 376 to 6,017 s each on 16 vCPUs (AMD EPYC, Intel Xeon).", "rev-vdW-DF2 single point on a slab in our DFT code, with a search for lower electronic states, 6 runs (120 to 142 atoms): 83 to 1,982 s each on 16 vCPUs (AMD EPYC, Intel Xeon).", "a search for a fragment's poses with the learned potential PET-MAD (122 atoms): 853 s on 16 vCPUs (AMD EPYC).", "a search for a fragment's poses among spectators with the learned potential PET-MAD (142 atoms): 1,769 s on 16 vCPUs (AMD EPYC).", "r²SCAN+rVV10 single point on a slab in our DFT code, with a search for lower electronic states, 4 runs (120 to 142 atoms): 475 to 1,040 s each on 16 vCPUs (AMD EPYC, Intel Xeon).", "optB88-vdW single point on a slab in our DFT code, with a search for lower electronic states, 4 runs (120 to 142 atoms): 196 to 444 s each on 16 vCPUs (AMD EPYC, Intel Xeon).", "RPBE single point on a slab in our DFT code, with a search for lower electronic states, 4 runs (120 to 142 atoms): 140 to 333 s each on 16 vCPUs (AMD EPYC, Intel Xeon).", "rev-vdW-DF2 force constants of an adsorbate by finite differences in our DFT code, 4 runs (142 atoms): 1,549 to 3,824 s each on 16 vCPUs (AMD EPYC, Intel Xeon).", "rev-vdW-DF2 relaxation with a molecule's height held in our DFT code, with the learned potential PET-MAD choosing the steps, 2 runs (142 atoms): 487 to 819 s each on 16 vCPUs (AMD EPYC).", "a run of our DFT code that needed more memory, 2 runs (120 to 142 atoms): 371 to 406 s each on 16 vCPUs (AMD EPYC).", "rev-vdW-DF2 single point on a slab in our DFT code, with a search for lower electronic states, 2 runs (120 to 142 atoms): 716 to 1,793 s each on 32 vCPUs (AMD EPYC, Intel Xeon)."]}